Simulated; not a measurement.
{"formula": "HfZrO4", "space_group": "P2_1", "property": "a dopant's or impurity's charge states, levels and formation energy", "of": {"defect": "Be on Hf's site"}, "series": ["Guests on Hf's site in HfZrO4 (P2_1)", "Be on Hf's site in different crystals"], "results": {"r²SCAN": {"method": {"name": "r²SCAN supercell at one k-point, searched from several starting structures in PBEsol, corrected for its size, and set against HSE06's band edges, with the energies of the states that are stable or nearly so from a larger supercell of 192 atoms", "program": "VASP 6.6.1 for the supercells and the alignment of the band edges, and our DFT code for the host's permittivities, gap in HSE06 and competing phases, with our own scripts for the search, the relaxations and the size correction", "known_error": "As it's run here, against 16 measured levels of s and p elements on a site (12 in Si or Ge), this method was 0.09 eV off on average, or 7% of the gap (34% at worst), where guessing mid-gap is 31% off. That passed our mark. It gave no value for 2 more. The tests of the method as it's run here weren't blind: the calculation, and our rules for which values count, were refined after results on those cases had been seen, though nothing was fitted to them. Formation energies were checked only for 8 interstitial 3d metals in Si, and were 0.43 eV (16%) from measured ones on average, and mostly too low.", "formation_energies": "They are VASP's, all lowered by 0.17 eV, which is our DFT code's difference from it on single points at a charge of −2, each with its own elements. That is because VASP's PAW files here are lighter. At a charge of +4 the shifted energy still lies about 0.16 eV above our DFT code's."}, "values": {"host_band_gap_in_HSE06_eV": 5.71, "stable_charges": [2, 1, 0, -2], "further_charges_may_be_stable": true, "transition_levels": [{"charges": "+2/+1", "above_valence_band_eV": 0.69, "below_conduction_band_eV": 5.02}, {"charges": "+1/0", "above_valence_band_eV": 1.06, "below_conduction_band_eV": 4.65}, {"charges": "0/-2", "above_valence_band_eV": 1.48, "below_conduction_band_eV": 4.23}], "formation_energy_with_fermi_level_at_valence_band_top_eV": {"+2": 2.32, "+1": 3.0, "0": 4.06, "-2": 7.02}, "formation_energy_with_fermi_level_in_mid_gap_eV": 1.31, "growth_for_these_energies": {"favours_the_defect": "most", "chemical_potentials_from_elements_at_0_K_eV": {"Be": -4.85, "Hf": -9.21}, "in_equilibrium_with": ["the phases into which the crystal would decompose, in its place", "O₂ gas at 1000 K and 1 bar", "solid BeO from the Materials Project", "solid HfO₂ from the Materials Project"]}, "unpaired_electrons": {"+2": 0, "+1": 1, "0": 0, "-2": 0}}, "bader_charges": {"method": "Bader's partition of r²SCAN's density in our DFT code, on VASP's structures and spins, in units of e. They are usually much smaller than formal charges.", "by_the_cell's_charge": {"+4": {"guest": 1.76, "atom_that_it_replaces": 2.74, "nearest_neighbours": [{"element": "O", "count": 4, "mean_charge": -0.99, "in_the_perfect_crystal": -1.36}]}, "+2": {"guest": 1.77, "atom_that_it_replaces": 2.74, "nearest_neighbours": [{"element": "O", "count": 4, "mean_charge": -1.28, "in_the_perfect_crystal": -1.36}]}, "+1": {"guest": 1.76, "atom_that_it_replaces": 2.74, "nearest_neighbours": [{"element": "O", "count": 4, "mean_charge": -1.18, "in_the_perfect_crystal": -1.36}]}, "0": {"guest": 1.77, "atom_that_it_replaces": 2.74, "nearest_neighbours": [{"element": "O", "count": 4, "mean_charge": -1.28, "in_the_perfect_crystal": -1.36}]}, "−2": {"guest": 1.76, "atom_that_it_replaces": 2.74, "nearest_neighbours": [{"element": "O", "count": 3, "mean_charge": -1.49, "in_the_perfect_crystal": -1.35}]}}}, "second_code": {"method": "Our DFT code repeated the stable states in r²SCAN as single points on VASP's structures and spins, with its own PAW files and its own energies of the elements. It then searched each for a lower electronic state, with the spin free and the atoms held. The structures, the band edges, any change in a larger supercell and any hydrogen-like estimate are taken from the first calculation, so those aren't checked.", "levels_above_valence_band": {"(+2/+1)": {"VASP_eV": 0.69, "dft_eV": 0.71, "difference_as_percent_of_the_gap": 0.4}, "(+1/0)": {"VASP_eV": 1.06, "dft_eV": 1.11, "difference_as_percent_of_the_gap": 0.9}, "(0/−2)": {"VASP_eV": 1.48, "dft_eV": 1.51, "difference_as_percent_of_the_gap": 0.5}}, "formation_energy_from_the_elements_in_mid_gap": {"VASP_eV": 5.84, "dft_eV": 5.67, "difference_as_percent": -3.0}, "search_by_charge": {"+4": "It found no state more than 0.05 eV lower.", "+2": "It found no state more than 0.05 eV lower.", "+1": "It found no state more than 0.05 eV lower.", "0": "It found no state more than 0.05 eV lower.", "−2": "It found no state more than 0.05 eV lower."}}, "g0w0": {"method": "Our DFT code ran G₀W₀ from r²SCAN, without spin–orbit coupling, on the host's own cell, with a k-mesh of 3×3×3, and on the defect's closed shells, with the supercell's 96 sites and one k-point. A closed shell's quasiparticle gives the level with the atoms held, and our own code corrects that for the cell's size, taking its charge as a point. VASP's energy of the relaxation that follows is added where an electron leaves, and subtracted where one arrives. A level that takes several electrons at once is the mean of its steps. These levels weren't converged in the cell's size or checked against measurements, and a d or f level can depend strongly on the functional from which G₀W₀ starts.", "host's_gap_eV": 6.01, "levels": {"(+1/0)": {"r²SCAN's_level_as_percent_of_HSE06's_gap": 19, "no_value_in_G₀W₀": "Some of the charge went to a band."}, "(0/−2)": {"r²SCAN's_level_as_percent_of_HSE06's_gap": 26, "no_value_in_G₀W₀": "Some of the charge went to a band."}}}}, "HSE06": {"method": {"name": "HSE06 supercell at one k-point, with the atoms relaxed from where r²SCAN left them after a search in PBEsol, and corrected for its size, with r²SCAN's changes of energy in a larger supercell of 192 atoms", "program": "Our DFT code, after the semilocal runs in VASP 6.6.1, with our own scripts for the search, the relaxations and the size correction", "known_error": "As it's run here, against 18 measured levels of s and p elements on a site (13 in Si or Ge), this method was 0.08 eV off on average, or 9% of the gap (36% at worst), and mostly too high, where guessing mid-gap is 32% off. That passed our mark. The tests of the method as it's run here weren't blind: the calculation, and our rules for which values count, were refined after results on those cases had been seen, though nothing was fitted to them."}, "values": {"host_band_gap_eV": 5.74, "stable_charges": [2, 1, 0, -2], "further_charges_may_be_stable": true, "transition_levels": [{"charges": "+2/+1", "above_valence_band_eV": 0.91, "below_conduction_band_eV": 4.83}, {"charges": "+1/0", "above_valence_band_eV": 1.18, "below_conduction_band_eV": 4.56}, {"charges": "0/-2", "above_valence_band_eV": 1.6, "below_conduction_band_eV": 4.13}]}}, "DD-RSH-CAM": {"method": {"name": "DD-RSH-CAM supercell at one k-point, with the atoms relaxed from where r²SCAN left them after a search in PBEsol, and corrected for its size, with r²SCAN's changes of energy in a larger supercell of 192 atoms", "program": "Our DFT code, after the semilocal runs in VASP 6.6.1, with our own scripts for the search, the relaxations and the size correction", "known_error": "As it's run here, against 16 measured levels of s and p elements on a site (13 in Si or Ge), this method was 0.10 eV off on average, or 10% of the gap (42% at worst), and mostly too high, where guessing mid-gap is 31% off. That passed our mark. It gave no value for 2 more. The tests of the method as it's run here weren't blind: the calculation, and our rules for which values count, were refined after results on those cases had been seen, though nothing was fitted to them."}, "values": {"host_band_gap_eV": 6.72, "stable_charges": [2, 1, 0, -2], "further_charges_may_be_stable": true, "transition_levels": [{"charges": "+2/+1", "above_valence_band_eV": 1.51, "below_conduction_band_eV": 5.21}, {"charges": "+1/0", "above_valence_band_eV": 1.97, "below_conduction_band_eV": 4.75}, {"charges": "0/-2", "above_valence_band_eV": 2.25, "below_conduction_band_eV": 4.47}]}}}, "formation_energy_from_the_elements_in_mid_gap": {"about": "The guest comes from its element at 0 K, and any atom that it replaces returns to its own, so no compound limits their chemical potentials. The Fermi level is in the middle of HSE06's gap, and each method has its own lowest charge there. The elements have r²SCAN's structures and magnetic orders in each method, but for weak moments and moves worth under 0.05 eV, and any change that r²SCAN found in a larger supercell is added in each. Unless it's noted otherwise, the r²SCAN and rev-vdW-DF2 values are VASP's, shifted by our DFT code's difference from it on single points in r²SCAN. The HSE06 value comes from the same code and supercells as its levels, with no dispersion forces. The rev-vdW-DF2 value comes from single points in VASP on r²SCAN's structures and spins, at each charge within 0.5 eV of the lowest in r²SCAN. HSE06's and rev-vdW-DF2's formation energies haven't been checked against measurements. HSE06's value rests on elemental Hf, and a hybrid is poorly suited to a metal with partly filled d bands.", "r²SCAN": {"program": "VASP, shifted towards our DFT code", "charge": -2, "energy_eV": 5.67}, "HSE06": {"program": "our DFT code", "charge": -2, "energy_eV": 5.6, "by_charge_with_fermi_level_at_valence_band_top_eV": {"+2": 6.04, "+1": 6.95, "0": 8.13, "−2": 11.33}}, "rev-vdW-DF2": {"program": "VASP, shifted towards our DFT code", "charge": -2, "energy_eV": 5.17}, "agreement": {"on_the_sign": "they agree", "spread_eV": 0.5, "spread_as_percent_of_the_mean_size": 9}}, "explaining_quantities": {"about": "These are for the first supercell, and the charges that came out stable, except those whose energy is only an estimate. Each functional relaxes from the last one's structure, and stops once it's predicted to gain under 8 meV more (16 in r²SCAN, after its first step), so distances may be a few hundredths of an Å off its own minimum, or still the last one's. One k-point can split bonds that should be equal, by as much as 6% for a soft centre in a narrow gap, and so a splitting of that size doesn't show a real distortion. A guest's move off its site may be false too. Orbitals are Kohn–Sham ones at the supercell's one k-point, which misses the band edges, and count from that functional's own valence-band top with no correction for the cell's charge, so they aren't transition levels. The nearest atoms needn't all be bonded.", "host_band_edges_on_r²SCAN's_structure_with_the_mean_potentials_aligned": {"r²SCAN": {"valence_band_top_eV": 0.0, "conduction_band_bottom_eV": 4.57}, "HSE06": {"valence_band_top_eV": -0.73, "conduction_band_bottom_eV": 4.98}}, "host_static_permittivity_in_r²SCAN_principal_values": [20.5, 24.6, 25.8], "r²SCAN": {"moments_and_shares": "within VASP's atomic spheres", "nearest_atoms_of_the_replaced_atom_Å": {"O": [2.03, 2.11, 2.13, 2.13, 2.14, 2.23, 2.25]}, "by_charge": {"+4": {"is_settled": false, "nearest_atoms_Å": {"O": [1.6, 1.61, 1.62, 1.74, 2.31, 2.44, 2.64]}, "guest_off_its_site_Å": 0.84, "largest_move_of_a_host_atom_Å": 1.63, "the_cell's_moment_μB": 0, "highest_filled_orbital": {"eV": -0.07, "percent_on_the_guest": 0}, "lowest_empty_orbital": {"eV": 3.06, "percent_on_the_guest": 0}}, "+2": {"nearest_atoms_Å": {"O": [1.67, 1.72, 1.73, 1.76, 2.52, 2.53], "Hf": [2.85]}, "guest_off_its_site_Å": 0.73, "largest_move_of_a_host_atom_Å": 1.15, "the_cell's_moment_μB": 0, "highest_filled_orbital": {"eV": -0.03, "percent_on_the_guest": 0}, "lowest_empty_orbital": {"eV": 3.38, "percent_on_the_guest": 0}}, "+1": {"nearest_atoms_Å": {"O": [1.6, 1.62, 1.67, 1.74, 2.49], "Hf": [2.75], "Zr": [2.82]}, "guest_off_its_site_Å": 0.95, "largest_move_of_a_host_atom_Å": 1.4, "the_cell's_moment_μB": 1, "moment_on_the_guest_μB": -0.01, "highest_filled_orbital": {"eV": -0.06, "percent_on_the_guest": 0}, "lowest_empty_orbital": {"eV": 0.51, "percent_on_the_guest": 0}}, "0": {"no_atom_moved_in_this_functional": true, "nearest_atoms_Å": {"O": [1.65, 1.66, 1.74, 1.74, 2.49], "Zr": [2.86], "Hf": [2.87]}, "guest_off_its_site_Å": 0.82, "largest_move_of_a_host_atom_Å": 1.22, "the_cell's_moment_μB": 0, "highest_filled_orbital": {"eV": 0.26, "percent_on_the_guest": 0}, "lowest_empty_orbital": {"eV": 4.21, "percent_on_the_guest": 1}}, "-2": {"no_atom_moved_in_this_functional": true, "nearest_atoms_Å": {"O": [1.55, 1.6, 1.6, 2.9, 2.97], "Zr": [2.91], "Hf": [3.06]}, "guest_off_its_site_Å": 1.05, "largest_move_of_a_host_atom_Å": 0.28, "the_cell's_moment_μB": 0, "highest_filled_orbital": {"eV": 0.02, "percent_on_the_guest": 0}, "lowest_empty_orbital": {"eV": 4.64, "percent_on_the_guest": 0}}}}, "HSE06": {"moments_and_shares": "Hirshfeld's and Voronoi's, in our DFT code", "nearest_atoms_of_the_replaced_atom_Å": {"O": [2.04, 2.12, 2.14, 2.14, 2.14, 2.23, 2.26]}, "by_charge": {"+4": {"is_settled": false, "nearest_atoms_Å": {"O": [1.59, 1.6, 1.61, 1.73, 2.3, 2.42, 2.6]}, "guest_off_its_site_Å": 0.85, "largest_move_of_a_host_atom_Å": 1.66, "the_cell's_moment_μB": 0, "highest_filled_orbital": {"eV": -0.05, "percent_on_the_guest": 0}, "lowest_empty_orbital": {"eV": 5.2, "percent_on_the_guest": 0}}, "+2": {"nearest_atoms_Å": {"O": [1.67, 1.71, 1.72, 1.75, 2.52, 2.55], "Hf": [2.84]}, "guest_off_its_site_Å": 0.75, "largest_move_of_a_host_atom_Å": 1.16, "the_cell's_moment_μB": 0, "highest_filled_orbital": {"eV": 0.07, "percent_on_the_guest": 1}, "lowest_empty_orbital": {"eV": 5.26, "percent_on_the_guest": 0}}, "+1": {"nearest_atoms_Å": {"O": [1.59, 1.59, 1.63, 1.75, 2.47], "Hf": [2.72], "Zr": [2.78]}, "guest_off_its_site_Å": 1.0, "largest_move_of_a_host_atom_Å": 1.47, "the_cell's_moment_μB": 1, "moment_on_the_guest_μB": 0.01, "highest_filled_orbital": {"eV": -0.05, "percent_on_the_guest": 0}, "lowest_empty_orbital": {"eV": 2.27, "percent_on_the_guest": 1}}, "0": {"nearest_atoms_Å": {"O": [1.63, 1.66, 1.73, 1.74, 2.47, 2.86], "Zr": [2.85]}, "guest_off_its_site_Å": 0.82, "largest_move_of_a_host_atom_Å": 1.25, "the_cell's_moment_μB": 0, "highest_filled_orbital": {"eV": 0.28, "percent_on_the_guest": 1}, "lowest_empty_orbital": {"eV": 5.63, "percent_on_the_guest": 1}}, "-2": {"nearest_atoms_Å": {"O": [1.55, 1.6, 1.6, 2.9, 2.98], "Zr": [2.91], "Hf": [3.05]}, "guest_off_its_site_Å": 1.05, "largest_move_of_a_host_atom_Å": 0.27, "the_cell's_moment_μB": 0, "highest_filled_orbital": {"eV": -0.04, "percent_on_the_guest": 0}, "lowest_empty_orbital": {"eV": 5.81, "percent_on_the_guest": 0}}}}, "DD-RSH-CAM": {"moments_and_shares": "Hirshfeld's and Voronoi's, in our DFT code", "nearest_atoms_of_the_replaced_atom_Å": {"O": [2.04, 2.11, 2.12, 2.12, 2.15, 2.24, 2.3]}, "by_charge": {"+4": {"is_settled": false, "nearest_atoms_Å": {"O": [1.58, 1.6, 1.61, 1.72, 2.31, 2.42, 2.6]}, "guest_off_its_site_Å": 0.86, "largest_move_of_a_host_atom_Å": 1.69, "the_cell's_moment_μB": 0, "highest_filled_orbital": {"eV": -0.07, "percent_on_the_guest": 0}, "lowest_empty_orbital": {"eV": 6.33, "percent_on_the_guest": 0}}, "+2": {"nearest_atoms_Å": {"O": [1.68, 1.71, 1.71, 1.72, 2.52, 2.59], "Hf": [2.83]}, "guest_off_its_site_Å": 0.76, "largest_move_of_a_host_atom_Å": 1.18, "the_cell's_moment_μB": 0, "highest_filled_orbital": {"eV": -0.01, "percent_on_the_guest": 1}, "lowest_empty_orbital": {"eV": 6.37, "percent_on_the_guest": 0}}, "+1": {"nearest_atoms_Å": {"O": [1.58, 1.58, 1.63, 1.78, 2.5], "Hf": [2.71], "Zr": [2.76]}, "guest_off_its_site_Å": 1.01, "largest_move_of_a_host_atom_Å": 1.51, "the_cell's_moment_μB": 1, "moment_on_the_guest_μB": 0.01, "highest_filled_orbital": {"eV": -0.06, "percent_on_the_guest": 0}, "lowest_empty_orbital": {"eV": 3.72, "percent_on_the_guest": 1}}, "0": {"nearest_atoms_Å": {"O": [1.61, 1.65, 1.74, 1.74, 2.49, 2.85], "Zr": [2.84]}, "guest_off_its_site_Å": 0.82, "largest_move_of_a_host_atom_Å": 1.28, "the_cell's_moment_μB": 0, "highest_filled_orbital": {"eV": 0.25, "percent_on_the_guest": 1}, "lowest_empty_orbital": {"eV": 6.66, "percent_on_the_guest": 1}}, "-2": {"nearest_atoms_Å": {"O": [1.55, 1.57, 1.59, 2.93, 3.04], "Zr": [2.9], "Hf": [3.06]}, "guest_off_its_site_Å": 1.06, "largest_move_of_a_host_atom_Å": 0.27, "the_cell's_moment_μB": 0, "highest_filled_orbital": {"eV": -0.03, "percent_on_the_guest": 0}, "lowest_empty_orbital": {"eV": 6.82, "percent_on_the_guest": 0}}}}}, "structure": {"host": {"relaxed_in": "r²SCAN", "relaxed_by": "our DFT code", "cell": {"a": 5.051, "b": 5.078, "c": 5.266, "beta": 90.03}, "sites": [["Hf", "2a", 0.2324, 0, 0.032], ["Zr", "2a", 0.234, 0.501, 0.4687], ["O", "2a", 0.0368, 0.2497, 0.7328], ["O", "2a", 0.0386, 0.7501, 0.7708], ["O", "2a", 0.428, 0.1385, 0.3663], ["O", "2a", 0.4337, 0.6431, 0.1328]], "starting_structure": "an ordered model of a disordered alloy, made by putting other elements into a structure from the Materials Project or the Crystallography Open Database and relaxing it with the learned potential PET-OMat"}, "defect_in_r²SCAN": {"supercell_vectors_Å": [[-0.005, 0.0, 10.532], [10.099, 0.0, 5.265], [-0.002, 10.155, 5.266]], "the_16_nearest_atoms_from_the_guest_by_charge_Å": {"+4, not settled": [["O", -0.6, 0.48, -1.4], ["O", 1.58, 0.21, 0.23], ["O", -0.98, 0.53, 1.17], ["O", 0.04, -1.73, 0.24], ["O", 1.53, 0.15, 1.72], ["O", -0.75, -2.13, -0.94], ["O", -0.81, -2.08, 1.41], ["Hf", -2.03, 1.81, -0.18], ["O", -3.02, 0.03, -0.74], ["Zr", 0.31, 1.86, 2.48], ["O", 1.46, 2.75, 0.82], ["Zr", -2.05, -0.74, -2.48], ["O", -0.65, 3.05, -1.21], ["Zr", 0.34, 1.83, -2.82], ["O", -1.0, 3.07, 1.37], ["O", 1.96, -2.38, -1.68]], "+2": [["O", -0.5, 0.98, -1.26], ["O", 1.63, 0.38, 0.39], ["O", -0.46, -1.44, -0.85], ["O", -0.84, 0.86, 1.29], ["O", -0.8, -1.68, 1.7], ["O", 1.64, 0.42, 1.88], ["Hf", -1.81, 2.2, 0.02], ["Zr", -1.84, -0.35, -2.26], ["O", -2.87, 0.41, -0.53], ["Hf", -1.73, -2.82, 0.09], ["O", 2.19, -2.12, -1.5], ["Zr", 0.48, 2.19, 2.6], ["O", 1.53, 0.38, -3.06], ["Zr", 0.53, 2.23, -2.61], ["Zr", -1.83, -0.37, 2.93], ["O", 1.6, 3.08, 0.97]], "+1": [["O", -0.8, -0.32, -1.35], ["O", 1.12, -1.07, 0.47], ["O", -1.14, -0.3, 1.18], ["O", 1.03, 1.38, 0.23], ["O", 1.08, 1.57, 1.62], ["Hf", -2.21, -1.59, -0.36], ["Zr", 0.13, -1.61, 2.31], ["O", 1.86, -0.83, -2.07], ["O", -1.43, 2.36, 1.21], ["O", -0.97, 2.32, -1.69], ["O", -1.25, -2.85, 1.04], ["Hf", 2.89, -1.65, -0.39], ["Zr", 0.14, -1.56, -2.96], ["O", -0.84, -2.86, -1.58], ["Zr", -2.19, 0.98, 2.57], ["Zr", -2.19, 0.97, -2.64]], "0": [["O", 0.99, -1.23, 0.48], ["O", -0.89, -0.39, -1.34], ["O", 1.01, 1.41, 0.12], ["O", -1.23, -0.38, 1.17], ["O", 1.05, 1.59, 1.61], ["Zr", 0.01, -1.72, 2.29], ["Hf", -2.3, -1.67, -0.35], ["O", 1.74, -0.97, -2.08], ["O", -1.59, 2.24, 1.2], ["O", -1.16, 2.24, -1.74], ["Hf", 2.74, -1.77, -0.37], ["Zr", 0.0, -1.66, -2.96], ["O", -1.39, -2.96, 1.04], ["O", -0.98, -2.96, -1.57], ["Zr", -2.32, 0.86, 2.56], ["Zr", -2.33, 0.85, -2.65]], "-2": [["O", 0.72, 0.78, -1.12], ["O", 0.02, 0.8, 1.38], ["O", 0.12, -1.58, 0.23], ["O", -2.45, -1.22, 0.95], ["Zr", 1.72, 0.12, 2.35], ["O", -2.03, -1.18, -1.82], ["Hf", 1.73, -2.44, -0.67], ["O", 0.75, -1.76, -2.42], ["O", 2.72, -1.15, 0.94], ["O", -2.56, 1.52, 0.88], ["O", 2.7, 1.39, 0.72], ["Hf", 1.7, 2.64, -0.64], ["Zr", -1.02, -2.35, 1.93], ["O", -2.15, 1.52, -2.01], ["Zr", 1.66, 0.11, -2.92], ["Zr", -1.03, 2.62, 1.91]]}}}, "notes": {"on all the methods": ["Charges from +4 to −2 were calculated, in a supercell of 96 atoms whose images lie 10.5 Å apart. There, at one mean-value k-point, away from Γ, VASP relaxed 175 defect structures with PBEsol, and then, with r²SCAN, the best at each charge that the defect held. A relaxation stops, often at its first step in the second functional, once it is predicted to gain under 4 meV more in the first or 8 meV in the second (16 after its first step), and that gain is counted. One that runs out of steps may have up to 50 meV left. The size correction (after Kumagai and Oba) uses a static permittivity of 20 to 26 by axis. Of the structures in PBEsol, 84 began from random distortions, at charges of +4, +3, +2, +1, 0, −1 and −2, and 45 of these came to no usable end. Where PBEsol left other forms near the best there, the lowest few were relaxed in r²SCAN too. Last, 14 in PBEsol began from the best structure of a nearby charge. That stage found no clearly lower state that is counted. Since the first supercell's size can decide between close structures, one more of them, at a charge of +2, was relaxed in r²SCAN in a larger one too. No clearly lower state came of that.", "This Be has no valence electron left to give once the defect's charge is −2, so at 0, +2 and +4 the further holes are on the host's atoms.", "Only the nearest neighbours are listed, so longer bonds may be left out.", "Every value leaves out spin–orbit coupling, which in r²SCAN narrows the host's gap by 0.03 eV (1%).", "The host was relaxed with its symmetry kept. On a coarser k-mesh that both codes took, VASP's gap with the supercell's PAW files differs from our DFT code's in HSE06 by −0.027 eV (−0.5%), and in DD-RSH-CAM by −0.045 eV (−0.7%). The conduction-band bottom is set by our DFT code's gap, so depths below it from VASP's cells would change by as much against VASP's own.", "DD-RSH-CAM's share of exact exchange comes from the electronic permittivity in r²SCAN, and wasn't made self-consistent. Fitted to the screening in the random-phase approximation on r²SCAN's bands, its inverse range is 1.51 Å⁻¹.", "The search can still miss a lower structure. In 91 settled defects of a random sample, twelve further random starting structures at each charge that they held lowered the least energy at some Fermi level by over 0.1 eV in 11, in r²SCAN's first supercell. The median of those falls was 0.4 eV (17% of the gap), and the largest 1.9 eV. Counting unstable charges too, 27 of 424 states fell by over 0.1 eV. This record's values include no such further random structures.", "To scale any error here, 0.1 eV is 1.8% of this crystal's gap in HSE06. The tests and other runs of ours that the methods' notes cite mostly used earlier builds of the programs."], "on r²SCAN": ["Aligned by the mean electrostatic potential, HSE06's valence-band top lies 0.73 eV below r²SCAN's, and its conduction-band bottom 0.41 eV above r²SCAN's, whose gap is 4.57 eV with the supercell's settings. Unless it is said below, a deep level stays put while those edges move, so its depth changes by that edge's shift.", "With r²SCAN, VASP also relaxed the states that are stable or nearly so in a larger supercell, of 192 atoms whose images lie 14.3 Å apart, and corrected them likewise. That changed their energies by +0.21 eV at +4, +0.14 eV at +3, +0.12 eV at +2, +0.02 eV at +1, +0.03 eV at 0, −0.01 eV at −1, −0.02 eV at −1 with the hole trapped and +0.02 eV at −2. The results include those changes, while the structures and the relaxation that follows a capture are the first cell's. Any other charge takes the change of the nearest one that was repeated without a trapped carrier. Not all of that is settled.", "The level (0/−2) takes more than one electron at once (negative U), and there the charge −1 lies 0.31 eV higher with its hole self-trapped (and its self-interaction taken out).", "At a charge of −2, it has 3 O at 1.55 to 1.60 Å, where Hf had 7 O at 2.03 to 2.25 Å (of which 4 O are now 2.90 to 3.31 Å away), and lies 1.1 Å off the site. At a charge of 0, it has 4 O at 1.65 to 1.74 Å, where Hf had 7 O at 2.03 to 2.25 Å (of which 3 O are now 2.49 to 3.07 Å away), and lies 0.8 Å off the site, and one O atom has moved 1.2 Å towards the defect's site, and two O have formed a bond of 1.49 Å. At a charge of +1, with one unpaired electron and 55% of the atoms' spin on one O, it has 4 O at 1.60 to 1.74 Å, where Hf had 7 O at 2.03 to 2.25 Å (of which 3 O are now 2.49 to 3.04 Å away), and lies 1.0 Å off the site, and one O atom has moved 1.4 Å towards the defect's site, and two O have formed a bond of 1.40 Å. At a charge of +2, it has 4 O at 1.67 to 1.76 Å, where Hf had 7 O at 2.03 to 2.25 Å (of which 3 O are now 2.52 to 3.83 Å away), and lies 0.7 Å off the site, and 2 O atoms have moved 1.1 Å off their sites, and two O have formed a bond of 1.49 Å. At a charge of +4, it has 5 O at 1.60 to 2.31 Å, where Hf had 7 O at 2.03 to 2.25 Å (of which 2 O are now 2.44 to 2.64 Å away), and lies 0.8 Å off the site, and one O atom has moved 1.6 Å towards the defect's site, and two O have formed a bond of 1.47 Å.", "These energies put the crystal 19 meV per atom above its competing phases of other formulas, which is within the functional's error, so it is taken as level with them, which narrows the chemical potentials' range or fixes them.", "The following capture's numbers are only for information, and aren't settled, since one of its two states is never stable. At a charge of −1 the defect can capture an electron from the conduction-band bottom, which frees 4.54 eV. The atoms then move, by 2.6 amu^½ Å in mass-weighted distance, and give 1.16 eV to phonons, so the emission peaks at 3.38 eV. Of that relaxation, 0.29 eV is the correction for the cell's size, mostly for the ions' polarisation beyond it. The motion and its forces are only those within the cell. By the forces that set off that motion, the phonons' mean energy is 60 meV, and so the Huang–Rhys factor is 19. That makes the band 0.62 eV wide at half its height in the cold, and 0.69 eV at 300 K. The two states' parabolas cross 2.5 eV up, which is the classical barrier to capture without light. Any error in HSE06's gap passes into these energies. This capture is at the level (−1/−2), 1.17 eV above the valence-band top and 4.54 eV below the conduction-band bottom. That isn't among the levels above, since the state at a charge of −1 misses being stable by 0.31 eV where it comes nearest. In that state the hole traps itself. 62% of its orbital is on one O, with 19% on another O nearby. The first O's bond to Hf, of 2.07 Å, lengthens by 0.05 Å, and its 2 bonds to Zr, of 2.11 to 2.15 Å, lengthen by between 0.04 and 0.17 Å.", "At a charge of +4, some of the holes are in a bond between the host's own O atoms. In r²SCAN the lowest such bond that we found in the perfect crystal, calculated likewise, has its own level (+2/0) 0.51 eV above the valence-band top. The defect's state in r²SCAN lies about as low as it would with such holes in such bonds far away, so they are taken as the host's, and that method counts no charge from +4 up. Whether a charge more positive than +2 is stable isn't known, since that turns on an energy that this method can't give.", "These numbers aren't settled, and are only for information. With the Fermi level at the valence-band top, the formation energy came out at 1.27 eV at a charge of +4 and 2.19 eV at +3. Counted from the valence-band top, the runs put the level (+4/+2) at 0.53 eV.", "With the Fermi level at the valence-band top, the formation energy is 5.85 eV at a charge of −1. By these runs that charge is never stable.", "O₂ is taken as no richer than at 1000 K and 1 bar, and all else is at 0 K. With the Fermi level less than 2.20 eV below the conduction-band bottom its energy is below zero, so it would form until it had pushed the Fermi level back.", "The level (+2/+1) lies inside r²SCAN's own valence band, and would leave the gap if it moved with that edge to HSE06's. By this method, the last hole at a charge of +2 is bound hardly more deeply, if at all, than one that traps itself in the perfect crystal, which gains 0.58 eV with its self-interaction avoided. So it may belong or pass to the host, and that charge may not be stable. HSE06 often makes so wide a gap too narrow, by a few tenths of an eV or, in the widest, by over 2 eV, so levels may lie further from one edge or both than is given, and one just inside the true gap may be missed. The edges' error also passes into the formation energies of charged states, and of those with a shallow or localised carrier.", "At a charge of +2, some of the holes are in a bond between the host's own O atoms. In r²SCAN the lowest such bond that we found in the perfect crystal, calculated likewise, has its own level (+2/0) 0.51 eV above the valence-band top. To move two of the defect's holes into one far away would cost 0.73 eV at +2. The perfect crystal wasn't tried with several such bonds, which may attract each other, so a level at which a second one forms may still be the host's.", "The chemical potentials rest on energies at 0 K in r²SCAN, by our DFT code, of the elements, the host and any competing phases, each relaxed within its symmetry and searched for lower magnetic states in small cells. Those phases were picked from lists of known and predicted crystals by earlier calculations and learned potentials' estimates, so one may have been missed. Unmeasured cells that seem to be only the host with a little of the guest weren't counted.", "Between the charges +4 and +2 this Be's Bader charge changes by only 0.01 e, so the carriers that make that difference probably lie mostly on the host's atoms.", "Between the charges +2 and +1 this Be's Bader charge changes by only 0.01 e, so the carriers that make that difference probably lie mostly on the host's atoms.", "Between the charges +1 and 0 this Be's Bader charge changes by only 0.01 e, so the carriers that make that difference probably lie mostly on the host's atoms.", "Between the charges 0 and −2 this Be's Bader charge changes by only 0.01 e, so the carriers that make that difference probably lie mostly on the host's atoms."], "on HSE06": ["Our DFT code then relaxed the perfect cell and eight of the defect's structures in HSE06, on the same lattice. The perfect cell's atoms moved by up to 0.02 Å, which gained 0.13 eV, and the defect's structures were given the same moves beforehand. The valence-band top and the gap of 5.74 eV are HSE06's by our DFT code for the crystal's own cell, whose atoms were relaxed likewise, but on a k-mesh and with its symmetry kept. That widened the gap by 0.03 eV.", "At a charge of +4, some of the holes are in a bond between the host's own O atoms. In HSE06 the lowest such bond that we found in the perfect crystal, calculated likewise, has its own level (+2/0) 0.65 eV above the valence-band top. The defect's state in HSE06 lies about as low as it would with such holes in such bonds far away, so they are taken as the host's, and that method counts no charge from +4 up. Whether a charge more positive than +2 is stable isn't known.", "At each structure's end our DFT code searched for a lower electronic state, with the net spin free. The atoms were held in that search, so it can miss a state that is lower only once they have moved. For the states that count it found none more than 0.03 eV lower.", "With r²SCAN, VASP also relaxed the states that are stable or nearly so in a larger supercell, of 192 atoms whose images lie 14.3 Å apart, and corrected them likewise. That changed their energies by +0.21 eV at +4, +0.14 eV at +3, +0.12 eV at +2, +0.02 eV at +1, +0.03 eV at 0, −0.02 eV at −1 and +0.02 eV at −2. HSE06 wasn't run in that cell, and its energies at those charges are given the same changes. Any other charge takes the change of the nearest one that was repeated without a trapped carrier. Where its own hole is spread and not trapped, that state takes the change of the one without it.", "As the Fermi level rises through the gap, the defect's charge seems to go from +4 to +2, then +1, then 0, then −2. (+4/+2) isn't settled, and came out 0.67 eV above the valence-band top and 5.06 eV below the conduction-band bottom. It takes more than one electron at once (negative U), and there the charge −1 lies 0.57 eV higher.", "Not all of that study's levels are settled.", "At a charge of −2, it has 3 O at 1.55 to 1.60 Å, where Hf had 7 O at 2.04 to 2.26 Å (of which 4 O are now 2.90 to 3.32 Å away), and lies 1.1 Å off the site. At a charge of 0, it has 4 O at 1.63 to 1.74 Å, where Hf had 7 O at 2.04 to 2.26 Å (of which 3 O are now 2.47 to 3.07 Å away), and lies 0.8 Å off the site, and one O atom has moved 1.2 Å towards the defect's site, and two O have formed a bond of 1.46 Å. At a charge of +1, with one unpaired electron and 87% of the atoms' spin on two O, it has 4 O at 1.59 to 1.75 Å, where Hf had 7 O at 2.04 to 2.26 Å (of which 3 O are now 2.47 to 3.10 Å away), and lies 1.0 Å off the site, and one O atom has moved 1.5 Å towards the defect's site, and two O have formed a bond of 1.31 Å. At a charge of +2, it has 4 O at 1.67 to 1.75 Å, where Hf had 7 O at 2.04 to 2.26 Å (of which 3 O are now 2.52 to 3.87 Å away), and lies 0.7 Å off the site, and 2 O atoms have moved 1.1 to 1.2 Å off their sites, and two O have formed a bond of 1.44 Å. At a charge of +4, it has 5 O at 1.59 to 2.30 Å, where Hf had 7 O at 2.04 to 2.26 Å (of which 2 O are now 2.42 to 2.60 Å away), and lies 0.8 Å off the site, and one O atom has moved 1.7 Å towards the defect's site, and two O have formed a bond of 1.41 Å.", "The defect's own relaxation in HSE06 gained 0.20 eV at +4, 0.16 eV at +3, 0.08 eV at +2, 0.20 eV at +1, 0.06 eV at 0, 0.03 eV at −1 and 0.02 eV at −2.", "Of that relaxation, 0.33 eV is the correction for the cell's size, mostly for the ions' polarisation beyond it. The motion and its forces are only those within the cell. By the forces that set off that motion, the phonons' mean energy is 98 meV, and so the Huang–Rhys factor is 15. That makes the band 0.90 eV wide at half its height in the cold, and 0.92 eV at 300 K. The two states' parabolas cross 1.6 eV up, which is the classical barrier to capture without light. Any error in HSE06's gap passes into these energies. Stiff modes rule the phonons' mean energy, so the Huang–Rhys factor is a lower bound. This hybrid's light, as it's calculated here, wasn't checked against measurement.", "In the study in r²SCAN, the last hole at a charge of +2 is bound hardly more deeply, if at all, than one that traps itself in the perfect crystal, which gains 0.58 eV with its self-interaction avoided. So it may belong or pass to the host, and that charge may not be stable. HSE06 often makes so wide a gap too narrow, by a few tenths of an eV or, in the widest, by over 2 eV, so levels may lie further from one edge or both than is given, and one just inside the true gap may be missed.", "The search can miss holes that are trapped on separate anions, and the hybrid was given a further start for them only where its notes say so, on one choice of atoms. So a state with several holes may lie lower than any here, by some tenths of an eV or more, which would move or add levels on the valence band's side.", "At a charge of +2, some of the holes are in a bond between the host's own O atoms. In HSE06 the lowest such bond that we found in the perfect crystal, calculated likewise, has its own level (+2/0) 0.65 eV above the valence-band top. To move two of the defect's holes into one far away would cost 0.79 eV at +2. The perfect crystal wasn't tried with several such bonds, which may attract each other, so a level at which a second one forms may still be the host's."], "on DD-RSH-CAM": ["Our DFT code then relaxed the perfect cell and eight of the defect's structures in DD-RSH-CAM, on the same lattice. The perfect cell's atoms moved by up to 0.06 Å, which gained 0.25 eV, and the defect's structures were given the same moves beforehand. The valence-band top and the gap of 6.72 eV are DD-RSH-CAM's by our DFT code for the crystal's own cell, whose atoms were relaxed likewise, but on a k-mesh and with its symmetry kept. That widened the gap by 0.06 eV. DD-RSH-CAM's share of exact exchange falls from 100% at short range to 20% at long range, which is the inverse of the crystal's electronic permittivity, and is half way between at 0.3 Å. Where a band edge is made of d levels whose shell isn't full, DD-RSH-CAM's gap can be far too wide: by 1 to 3 eV in the monoxides from MnO to NiO (Liu et al., 2020, J. Phys.: Condens. Matter 32, 015502). In our tests it is 0.7 eV too wide in TiO₂, whose shell is empty, and in LiCoO₂, whose cobalt has no moment, it is 6.5 eV where HSE06 gives 4.2.", "At a charge of +4, some of the holes are in a bond between the host's own O atoms. In DD-RSH-CAM the lowest such bond that we found in the perfect crystal, calculated likewise, has its own level (+2/0) 1.34 eV above the valence-band top. The defect's state in DD-RSH-CAM lies only 0.12 eV lower than it would with such holes in such bonds far away, so they are taken as the host's, and that method counts no charge from +4 up. Whether a charge more positive than +2 is stable isn't known.", "At each structure's end our DFT code searched for a lower electronic state, with the net spin free. The atoms were held in that search, so it can miss a state that is lower only once they have moved. For the states that count it found none more than 0.03 eV lower.", "With r²SCAN, VASP also relaxed the states that are stable or nearly so in a larger supercell, of 192 atoms whose images lie 14.3 Å apart, and corrected them likewise. That changed their energies by +0.21 eV at +4, +0.14 eV at +3, +0.12 eV at +2, +0.02 eV at +1, +0.03 eV at 0, −0.02 eV at −1 and +0.02 eV at −2. DD-RSH-CAM wasn't run in that cell, and its energies at those charges are given the same changes. Any other charge takes the change of the nearest one that was repeated without a trapped carrier. Where its own hole is spread and not trapped, that state takes the change of the one without it.", "As the Fermi level rises through the gap, the defect's charge seems to go from +4 to +2, then +1, then 0, then −2. (+4/+2) isn't settled, and came out 1.40 eV above the valence-band top and 5.32 eV below the conduction-band bottom. It takes more than one electron at once (negative U), and there the charge +3 lies 0.42 eV higher. (+2/+1) lies 1.51 eV above the valence-band top and 5.21 eV below the conduction-band bottom. (+1/0) lies 1.97 eV above the valence-band top and 4.75 eV below the conduction-band bottom. (0/−2) lies 2.25 eV above the valence-band top and 4.47 eV below the conduction-band bottom. It takes more than one electron at once (negative U), and there the charge −1 lies 0.37 eV higher.", "That puts (+4/+2) 5.18 eV, (+2/+1) 5.02 eV, (+1/0) 4.65 eV and (0/−2) 4.23 eV below HSE06's conduction-band bottom. Not all of that study's levels are settled.", "At a charge of −2, it has 3 O at 1.55 to 1.59 Å, where Hf had 7 O at 2.04 to 2.30 Å (of which 4 O are now 2.93 to 3.38 Å away), and lies 1.1 Å off the site. At a charge of 0, it has 4 O at 1.61 to 1.74 Å, where Hf had 7 O at 2.04 to 2.30 Å (of which 3 O are now 2.49 to 3.11 Å away), and lies 0.8 Å off the site, and one O atom has moved 1.3 Å towards the defect's site, and two O have formed a bond of 1.44 Å. At a charge of +1, with one unpaired electron and 65% of the atoms' spin on one O, it has 4 O at 1.58 to 1.78 Å, where Hf had 7 O at 2.04 to 2.30 Å (of which 3 O are now 2.50 to 3.15 Å away), and lies 1.0 Å off the site, and one O atom has moved 1.5 Å towards the defect's site, and two O have formed a bond of 1.30 Å. At a charge of +2, it has 4 O at 1.68 to 1.72 Å, where Hf had 7 O at 2.04 to 2.30 Å (of which 3 O are now 2.52 to 3.88 Å away), and lies 0.8 Å off the site, and 2 O atoms have moved 1.1 to 1.2 Å off their sites, and two O have formed a bond of 1.43 Å. At a charge of +4, it has 5 O at 1.58 to 2.31 Å, where Hf had 7 O at 2.04 to 2.30 Å (of which 2 O are now 2.42 to 2.60 Å away), and lies 0.9 Å off the site, and one O atom has moved 1.7 Å towards the defect's site, and two O have formed a bond of 1.40 Å.", "The defect's own relaxation in DD-RSH-CAM gained 0.45 eV at +4, 0.41 eV at +3, 0.14 eV at +2, 0.29 eV at +1, 0.10 eV at 0, 0.08 eV at −1 and 0.05 eV at −2.", "The following capture's numbers are only for information, and aren't settled, since one of its two states isn't counted as stable. At a charge of 0 the defect can capture an electron from the conduction-band bottom, which frees 4.11 eV. Its luminescence isn't settled, since a carrier has a wide orbital, which in so small a cell gains too much by exchange with itself, so these numbers are only for information. The atoms then move, by 8.6 amu^½ Å in mass-weighted distance, and give 3.92 eV to phonons, so the emission peaks at 0.19 eV. Of that relaxation, 0.25 eV is the correction for the cell's size, mostly for the ions' polarisation beyond it. The motion and its forces are only those within the cell. By the forces that set off that motion, the phonons' mean energy is 19 meV, and so the Huang–Rhys factor is 207. That makes the band 0.64 eV wide at half its height in the cold, and 1.08 eV at 300 K. The two states' parabolas cross 0.00 eV up, which is the classical barrier to capture without light. Any error in DD-RSH-CAM's gap passes into these energies. This capture is at the level (0/−1), 2.61 eV above the valence-band top and 4.11 eV below the conduction-band bottom. That isn't among the levels above, since the state at a charge of −1 misses being stable by 0.37 eV where it comes nearest. In that state, with one unpaired electron and 79% of the atoms' spin on one O, it has 3 O at 1.54 to 1.57 Å, where Hf had 7 O at 2.04 to 2.30 Å (of which 4 O are now 3.00 to 3.40 Å away), and lies 1.1 Å off the site.", "In the study in r²SCAN, the last hole at a charge of +2 is bound hardly more deeply, if at all, than one that traps itself in the perfect crystal, which gains 0.58 eV with its self-interaction avoided. So it may belong or pass to the host, and that charge may not be stable.", "The search can miss holes that are trapped on separate anions, and the hybrid was given a further start for them only where its notes say so, on one choice of atoms. So a state with several holes may lie lower than any here, by some tenths of an eV or more, which would move or add levels on the valence band's side.", "At a charge of +2, some of the holes are in a bond between the host's own O atoms. In DD-RSH-CAM the lowest such bond that we found in the perfect crystal, calculated likewise, has its own level (+2/0) 1.34 eV above the valence-band top. To move two of the defect's holes into one far away would cost 0.79 eV at +2. The perfect crystal wasn't tried with several such bonds, which may attract each other, so a level at which a second one forms may still be the host's."]}, "run_times": ["HSE06 single point, with a search for lower states, in our DFT code, 2 runs (96 atoms): 525 to 774 s each on 8 vCPUs (AMD EPYC, Intel Xeon).", "HSE06 relaxation, with a search for lower states, in our DFT code, 9 runs (96 atoms): 505 to 4,252 s each on 8 vCPUs (AMD EPYC, Intel Xeon).", "HSE06 band edges of the host in our DFT code (12 atoms): 17 s on 16 vCPUs (AMD EPYC).", "HSE06 relaxation of the host's own cell in our DFT code (12 atoms): 60 s on 8 vCPUs (Intel Xeon).", "HSE06 band edges of the host in our DFT code (12 atoms): 54 s on 8 vCPUs (Intel Xeon).", "DD-RSH-CAM single point, with a search for lower states, in our DFT code, 2 runs (96 atoms): 1,252 to 2,174 s each on 8 vCPUs (AMD EPYC).", "DD-RSH-CAM relaxation, with a search for lower states, in our DFT code, 9 runs (96 atoms): 1,147 to 6,874 s each on 8 vCPUs (AMD EPYC, Intel Xeon).", "DD-RSH-CAM band edges of the host in our DFT code (12 atoms): 31 s on 16 vCPUs (AMD EPYC).", "DD-RSH-CAM relaxation of the host's own cell in our DFT code (12 atoms): 119 s on 8 vCPUs (AMD EPYC).", "DD-RSH-CAM band edges of the host in our DFT code (12 atoms): 67 s on 8 vCPUs (AMD EPYC).", "HSE06 single point of a reference in our DFT code, 2 runs (2 atoms): 10 to 61 s each on 8 vCPUs (AMD EPYC).", "r²SCAN single point, with a search for lower states, in our DFT code, 6 runs (96 atoms): 56 to 348 s each on 8 vCPUs (AMD EPYC, Intel Xeon).", "r²SCAN single point of a reference in our DFT code, 2 runs (2 atoms): 3 to 7 s each on 8 vCPUs (AMD EPYC).", "G₀W₀ of the host in our DFT code (12 atoms): 27 s on 16 vCPUs (AMD EPYC).", "G₀W₀ of a doped supercell in our DFT code, 4 runs (96 atoms): 131 to 154 s each on 16 vCPUs (AMD EPYC)."]}